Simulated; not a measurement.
{"material": "amorphous As₅₀Sb₁₂Sn₈Te₃₀", "nominal_atomic_percent": {"As": 50.0, "Sb": 12.0, "Sn": 8.0, "Te": 30.0}, "how_its_cells_were_made": "A learned potential (a NEP) cooled 6 melts of about 100 atoms (starting temperature 1200 K) at 0.7 K/ps, under 0.3 GPa, and another, PET-MAD, annealed them. VASP, in r²SCAN+rVV10 without spin, then relaxed each glass's atoms and volume at 0 K. The melts were cooled under a load, which was chosen to bring six trial glasses near their measured densities. So fast a quench leaves more disorder than a real glass has, and the composition may really crystallise or unmix.", "cell": "Number 4 of 6. One cell's values scatter about the glass's.", "atoms_in_the_cell": {"As": 50, "Sb": 12, "Sn": 8, "Te": 30}, "structure": {"method": "A learned potential's quench, last relaxed in r²SCAN+rVV10 by our DFT code.", "cubic_cell_side_angstrom": 14.4, "positions_angstrom": {"As": [[9.72, 11.39, 3.48], [7.15, 5.66, 10.11], [10.93, 8.38, 14.11], [9.11, 13.83, 3.69], [12.09, 9.43, 1.64], [11.89, 11.78, 4.7], [5.44, 6.31, 13.58], [10.81, 11.62, 1.29], [7.75, 13.72, 5.78], [6.13, 3.67, 1.62], [11.64, 4.18, 2.96], [14.07, 3.0, 11.57], [7.61, 0.07, 11.85], [11.67, 4.37, 5.44], [2.06, 4.32, 6.6], [13.54, 12.84, 3.05], [9.59, 13.71, 13.18], [9.26, 8.6, 9.99], [11.15, 14.1, 5.09], [0.62, 0.92, 8.24], [9.3, 10.3, 14.25], [13.92, 7.09, 1.51], [9.52, 2.96, 3.24], [1.32, 8.46, 0.72], [7.36, 4.81, 14.15], [13.99, 12.23, 7.0], [6.39, 8.16, 12.16], [0.31, 5.81, 3.47], [7.74, 11.1, 11.24], [1.56, 13.01, 8.25], [7.87, 12.87, 0.34], [0.7, 10.08, 6.65], [3.76, 4.33, 1.08], [8.01, 13.13, 9.83], [14.38, 9.33, 4.4], [0.72, 12.03, 10.43], [2.88, 10.91, 3.3], [12.21, 0.32, 2.15], [7.17, 9.0, 8.66], [8.52, 6.96, 11.7], [1.62, 7.46, 4.68], [12.96, 9.04, 10.1], [5.57, 7.52, 9.86], [12.39, 8.29, 5.46], [13.45, 2.4, 2.92], [8.59, 6.46, 1.31], [9.81, 13.67, 7.21], [9.97, 11.45, 12.16], [6.39, 12.53, 12.82], [13.42, 6.08, 5.6]], "Sb": [[0.11, 0.54, 10.79], [5.7, 8.09, 4.85], [2.92, 2.31, 8.25], [3.16, 11.11, 6.0], [5.41, 11.49, 2.45], [5.55, 13.39, 8.78], [13.33, 4.13, 9.27], [11.65, 5.77, 10.96], [7.94, 1.96, 6.17], [6.52, 1.1, 0.5], [3.15, 8.3, 2.66], [5.28, 2.83, 4.81]], "Sn": [[0.23, 4.81, 0.04], [3.02, 12.38, 11.72], [8.72, 4.67, 8.02], [2.43, 3.93, 11.14], [0.44, 11.04, 1.22], [11.63, 2.14, 12.75], [2.38, 0.57, 1.78], [12.41, 11.58, 9.1]], "Te": [[6.87, 1.84, 8.71], [1.18, 9.46, 10.1], [13.12, 9.11, 12.74], [13.35, 12.07, 13.35], [3.89, 8.56, 6.96], [2.73, 3.24, 3.26], [13.49, 2.41, 5.54], [5.32, 14.36, 2.9], [11.83, 14.2, 10.11], [10.68, 8.13, 3.44], [4.66, 5.0, 6.57], [9.99, 3.5, 10.49], [4.07, 0.41, 10.79], [3.47, 2.4, 13.69], [10.08, 11.07, 7.5], [2.95, 12.17, 0.14], [1.11, 13.98, 4.4], [11.76, 4.82, 13.88], [9.28, 2.06, 0.78], [6.55, 10.81, 4.96], [5.61, 4.11, 11.59], [4.42, 10.76, 9.98], [10.62, 6.93, 8.37], [8.26, 5.28, 3.71], [7.89, 7.47, 6.57], [6.54, 8.03, 1.27], [13.83, 0.45, 0.05], [1.61, 6.33, 12.41], [3.83, 0.71, 6.08], [1.34, 5.72, 8.75]]}}, "density": {"method": "The volume that VASP's r²SCAN+rVV10 gave after the learned potential's quench.", "known_error": "It was about 4% under the measured density in 32 chalcogenide glasses and films.", "g_per_cm3": 5.55}, "thermal_conductivity": {"method": "Calculated by the harmonic theory of Allen and Feldman, in r²SCAN+rVV10 without spin, by our plane-wave PAW DFT code. That relaxed the cell's atoms again at its volume, to 0.003 eV/Å, and found its force constants by perturbation theory, at 300 eV and Γ. They were interpolated to 4×4×4 wavevectors. The long-ranged forces of the Born charges are left out in this cell, where the filled and empty levels at that k-point, which may be a defect's, lie within 0.5 eV, and the levels there are smeared by 0.05 eV. A mode's diffusivity sums its couplings to the others by the heat flux, and we gave that sum's delta function a Gaussian's standard deviation of 0.34 meV, which is four spacings of the lower half of the modes. The modes have Bose–Einstein statistics, and the structure is frozen at every temperature. Anharmonicity, the long free paths of sound waves, any electrons' heat and a film's interfaces are left out.", "known_error": "It usually reads low, and it failed its check on changes. For about 35 chalcogenide glasses and films at room temperature, it gave a median of about 0.75 of the measured value, and 0.6 to 1.15 for eight in ten. Most bulk selenides read about 0.7, as did Ge₂Sb₂Te₅, the best-measured film, while one laboratory's films and two Te-rich glasses mostly read high. It followed the changes among bulk Ge–Ga–Se glasses, but among like tellurides it did worse than assuming none. Other temperatures are unchecked, and many such glasses soften or crystallise below 600 K.", "at_300_k_w_per_m_k": 0.149, "along_x_y_and_z_at_300_k_w_per_m_k": [0.151, 0.138, 0.157], "by_temperature_w_per_m_k": {"100 K": 0.14, "150 K": 0.145, "200 K": 0.147, "250 K": 0.148, "300 K": 0.149, "400 K": 0.149, "500 K": 0.15, "600 K": 0.15}}, "run_times": ["r²SCAN+rVV10 relaxation, perturbation theory and Allen–Feldman sums in our DFT code (100 atoms): 900 s on 16 vCPUs (AMD EPYC)."]}